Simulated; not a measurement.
{"formula": "Ca2NiCu3Ge4", "space_group": "P-4m2", "property": "orbital make-up of the electronic states", "method": {"name": "r²SCAN, with Löwdin's projections of the states", "program": "our DFT code", "known_error": "In our tests on 61 crystals, our DFT code and VASP agreed within 0.05 eV on a centre and 1 point on a share nine times in ten, but another choice of orbitals often changes a share by 10 to 60% of itself, and typically moves a centre by 0.1 eV, or by 0.3 for an early metal's d and 0.7 for a metal's p."}, "notes": ["Our DFT code projects the states on free atoms' orbitals, made orthogonal by Löwdin's method, and our own script averages over energy, so counts and shares are approximate.", "A shell's centre is the mean energy of the middle 80% of its filled states, over all its element's atoms, and its marks are the means around their 10% and 90% points. Its count includes its share of the bonds, so a formally empty shell has one too.", "Energies are from the Fermi level, and states are counted down to −12 eV, or −17 for Ge 4s and Ge 4p. A shell may have gaps between its marks, so its centre is a mean and needn't be a level. Weight in a distant band can pull a mark far out, and the centre too.", "Densities of states are of both spins, and are converged to about 5%, except beside narrow peaks and in dips. Those at the Fermi level are averaged over about 0.1 eV, so beside a steep edge they take in its tail.", "The rest of the states lies in shells that aren't named, such as most elements' outer s, or in no orbital, as between the atoms. Most metals' empty p shells aren't projected on, so their neighbours' counts and shares take in part of that weight.", "The empty d shell of Ca is projected on for the shares, and not for the counts.", "The d shell of Ca is wide enough to take in part of the neighbours' states, so its weight at the Fermi level can be too high."], "values": {"filled_shells": {"Ni 3d": {"electrons_per_atom": 8.9, "centre_eV": -1.91, "lower_mark_eV": -3.1, "upper_mark_eV": -0.7}, "Cu 3d": {"electrons_per_atom": 9.7, "centre_eV": -3.61, "lower_mark_eV": -4.5, "upper_mark_eV": -2.5}, "Ge 4s": {"electrons_per_atom": 1.6, "centre_eV": -8.75, "lower_mark_eV": -11.0, "upper_mark_eV": -2.9}, "Ge 4p": {"electrons_per_atom": 3.4, "centre_eV": -3.18, "lower_mark_eV": -6.3, "upper_mark_eV": -0.6}}, "states_at_the_fermi_level_per_eV_per_atom": 0.46, "mean_states_per_eV_per_atom_in_ranges_from_the_fermi_level": {"−1.5 to 0 eV": 0.53, "−0.3 to 0 eV": 0.45, "0 to 0.3 eV": 0.42, "0 to 1.5 eV": 0.32}, "shares_at_the_fermi_level_percent": {"Ge 4p": 42, "Ni 3d": 18, "Ca 3d": 16, "Cu 3d": 9, "Ge 4s": 6, "the rest": 10}, "states_at_the_fermi_level_per_eV_per_atom_of_its_element": {"Ca 3d": 0.36, "Ni 3d": 0.84, "Cu 3d": 0.14, "Ge 4s": 0.065, "Ge 4p": 0.48}}, "structure": {"cell": {"a": 4.116, "c": 10.037}, "sites": [["Ca", "2g", 0, 0.5, 0.2439], ["Ni", "1a", 0, 0, 0], ["Cu", "1b", 0.5, 0.5, 0], ["Cu", "2g", 0, 0.5, 0.6365], ["Ge", "1c", 0.5, 0.5, 0.5], ["Ge", "1d", 0, 0, 0.5], ["Ge", "2g", 0, 0.5, 0.8767]], "relaxed_in": "r²SCAN", "starting_structure": "a calculated one from the Alexandria database"}, "ground_state": {"method": "r²SCAN", "program": "our DFT code", "energy_above_hull_meV_per_atom": 53, "magnetic_order": "none"}, "notes_on_the_results": {"notes": ["Within 1.5 eV of the Fermi level the density of states, per eV and atom and averaged over about 0.1 eV, is highest (0.76) at the lower end of that range. Within 1.5 eV of the Fermi level it is lowest (0.17) at +1.30 eV."]}, "run_times": {"this_property": ["Our DFT code, r²SCAN single point with density of states, 2 runs (10 atoms, 324 k-points, 1,792-point k-mesh for the density of states): 23 to 35 s each on 16 vCPUs (AMD EPYC).", "Of these, the runs added for the analysis of the shells (methods run: r²SCAN) used 9.3 vCPU-minutes.", "Of these, the runs added for the analysis of the Fermi level (methods run: r²SCAN) used 6.1 vCPU-minutes.", "A calculation may also rest on runs that weren't added for it."]}}